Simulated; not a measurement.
{"formula": "ScNi3Ge2", "space_group": "P6/mmm", "property": "relaxed structure and formation energy", "method": {"name": "r²SCAN", "program": "dft", "known_error": "On magnetic metals in our tests, it missed measured formation enthalpies by 0.08 eV per atom and volumes by 2% on average. Its competing phases and elements may have used any of our builds. Put on one zero, their energies agreed within 0.13 meV per atom in nine of ten, but about one magnetic run in fifty ended in another state."}, "notes": ["A learned potential took the relaxation's first steps, and DFT finished it. No distortion of lower symmetry was looked for, except any that an order of spins or orbitals brings, so the crystal may be unstable against one.", "The hull is built from a list of measured and predicted phases of these elements, in the same method. Most of those were relaxed by a learned potential and then loosely by DFT, which in a few left the potential's cell as it was.", "In our tests the cohesive energies of 22 transition metals missed by 0.4 eV per atom on average, and a compound carries its elements' errors in proportion.", "The states at the Fermi level are averaged over about 0.1 eV.", "The formation energy is relative to hcp Sc (ferromagnetic in r²SCAN, unlike the real metal; the moments lower that metal by about 40 meV per Sc atom), ferromagnetic fcc Ni and diamond Ge."], "caution": "Some of these results are doubtful; see the notes after them.", "values": {"formation_energy_eV_per_atom": -0.477, "energy_above_hull_meV_per_atom": 99, "cohesive_energy_eV_per_atom": 4.77, "band_gap_eV": 0.0, "states_at_fermi_level_per_eV_per_atom": 0.57, "unenhanced_sommerfeld_coefficient_mJ_per_K2_per_mol_of_atoms": 1.34, "density_g_per_cm3": 7.31, "volume_Å3_per_atom": 13.86, "magnetic_order": "ferromagnetic", "kind_of_order_is_decided_in_this_method": true, "net_moment_μB_per_formula_unit": 0.91, "dimensions_of_bonding": 3, "is_polar": false, "nearest_neighbours_Å": {"Ni–Ge": 2.37, "Sc–Ge": 2.93}, "neighbours": {"Sc": "6 Ge at 2.93 Å, 12 Ni at 3.15 Å and 2 Sc at 3.72 Å", "Ni": "4 Ge at 2.37 Å, 4 Ni at 2.54 Å and 4 Sc at 3.15 Å [icosahedron]", "Ge": "6 Ni at 2.37 Å, 3 Sc at 2.93 Å and 3 Ge at 2.93 Å"}, "lowest_mixture_of_other_formulas": [{"formula": "Sc2Ni12Ge7", "space_group": "P-6", "share_of_atoms": 0.38, "formation_energy_eV_per_atom": -0.451, "structure_is_from": "Alexandria"}, {"formula": "Sc6Ni18Ge11", "space_group": "Immm", "share_of_atoms": 0.38, "formation_energy_eV_per_atom": -0.58, "structure_is_from": "the Materials Project"}, {"formula": "Sc3Ni4Ge4", "space_group": "Immm", "share_of_atoms": 0.239, "formation_energy_eV_per_atom": -0.764, "structure_is_from": "the Materials Project"}], "energy_above_that_mixture_meV_per_atom": 99}, "structure": {"cell": {"a": 5.083, "c": 3.718}, "sites": [["Sc", "1a", 0, 0, 0], ["Ni", "3g", 0.5, 0, 0.5], ["Ge", "2c", "1/3", "2/3", 0]], "relaxed_in": "r²SCAN", "before_relaxation": {"source": "a guess, made by putting other elements into a known structure and scaling its cell", "space_group": "P6/mmm", "cell": {"a": 5.234, "c": 3.621}, "sites": [["Sc", "1a", 0, 0, 0], ["Ni", "3g", 0.5, 0, 0.5], ["Ge", "2c", "1/3", "2/3", 0]]}}, "notes_on_the_results": {"notes": ["Another structure of this formula, one from Alexandria in space group C2/m, lies 91 meV per atom below the crystal. That structure has a formation energy of −0.568 eV per atom and 13.9 Å³ per atom, and is listed with 18 atoms in its primitive cell. On its own mesh of k-points, that structure's gap is zero in r²SCAN.", "DFT often gives a metal weak moments that the real one lacks, so this one's may not be real."]}, "run_times": {"relaxation_and_ground_state": ["The learned potential PET-OMat, first guess at the structure, which DFT may not use (6 atoms): 10 s on 4 vCPUs (AMD EPYC).", "r²SCAN single point, 10 runs: from 9 s (6 atoms, 490 k-points, light settings) to 87 s (12 atoms, 245 k-points, spin-polarised, light settings) on 4 vCPUs (Intel Xeon), summing to 5.3 min.", "r²SCAN relaxation, 2 runs (6 atoms): 9 s (1,300 k-points, 4 steps) and 15 s (640 k-points, spin-polarised, 5 steps) on 16 vCPUs (Intel Xeon).", "r²SCAN relaxation (6 atoms, 640 k-points, 5 steps): 21 s on 4 vCPUs (Intel Xeon).", "r²SCAN single point (12 atoms, 240 k-points, spin-polarised, light settings): 9.4 min on 4 vCPUs (Intel Xeon).", "r²SCAN single point with band energies (6 atoms, 1,300 k-points, bands at 230 k-points, spin-polarised): 13 s on 16 vCPUs (Intel Xeon).", "Together these used 71 vCPU-minutes."]}}